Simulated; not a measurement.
{"formula": "CuGaS2", "space_group": "I-42d", "property": "relaxed structure and ground state", "method": {"name": "BEEF-vdW", "program": "VASP 6.6.1", "in_general": "The crystal is relaxed with density functional theory in VASP, a plane-wave PAW code, using BEEF-vdW, a nonlocal van der Waals functional that was trained on molecules, solids and surfaces, with spin. DFT starts from a learned potential's guess (PET-MAD or PET-OMat) where that lies near the starting structure, and from the starting structure too where the guess goes far. A few collinear magnetic orders are tried wherever a moment survives, and the relaxation keeps the starting symmetry unless such an order lowers it. All this is at 0 K, for perfectly ordered crystals, without zero-point energy, spin–orbit coupling or a Hubbard U. VASP gives the energies, forces and stresses, and our own optimiser moves the atoms and the cell, with the stress corrected for the finite cutoff."}, "structure": {"cell": {"a": 5.417, "c": 10.685}, "sites": [["Cu", "4a", 0, 0, 0], ["Ga", "4b", 0, 0, 0.5], ["S", "8d", 0.2514, 0.25, 0.125]], "relaxed_in": "BEEF-vdW", "starting_structure": "a measured one from the Crystallography Open Database", "before_relaxation": {"space_group": "I-42d", "cell": {"a": 5.347, "c": 10.474}, "sites": [["Cu", "4a", 0, 0, 0], ["Ga", "4b", 0, 0, 0.5], ["S", "8d", 0.2538, 0.25, 0.125]]}}, "values": {"volume_Å3_per_atom": 19.6, "density_g_per_cm3": 4.18, "formation_energy_eV_per_atom": -0.589, "band_gap_eV": 0.68, "least_direct_gap_eV": 0.68, "magnetic_order": "none"}, "measured": ["Measured at an unlisted temperature: a = 5.347 Å and c = 10.474 Å (Abrahams and Bernstein, The Journal of Chemical Physics, 1973; COD 9009886). The relaxed volume is 4.7% larger. In the measured cell, the relaxed fractional coordinates put every atom within 0.02 Å of its measured place."], "notes_on_the_results": {"notes": ["Relaxed CuGaS₂: space group I-42d, 8 atoms in the primitive cell, 19.60 Å³ per atom, 4.18 g/cm³", "Neighbours: Cu has 4 S at 2.34 Å [CuS₄ tetrahedron]. Ga has 4 S at 2.33 Å [GaS₄ tetrahedron]. S has 2 Ga at 2.33 Å and 2 Cu at 2.34 Å. The shortest Cu–Cu distance is 3.80 Å, Cu–Ga 3.80 Å and Ga–Ga 3.80 Å.", "Formation energy: −0.589 eV per atom, from fcc Cu (space group Fm-3m), α-Ga (space group Cmce) and orthorhombic S₈ (space group Fddd).", "Magnetism: no moments survive from a start with parallel spins.", "Band gap (BEEF-vdW): 0.68 eV, direct, at Γ."]}, "run_times": {"this_calculation": ["VASP, BEEF-vdW single point, 3 runs (8 atoms): from 23 s (32 k-points, spin-polarised, light settings) to 72 s (128 k-points) on 16 vCPUs (AMD EPYC), summing to 2.1 min.", "The learned potential PET-OMat, finite-difference Hessian to precondition DFT's relaxation (8 atoms): 9 s on 4 vCPUs (AMD EPYC).", "VASP, BEEF-vdW relaxation (8 atoms, 75 k-points, 3 steps): 61 s on 16 vCPUs (AMD EPYC).", "VASP, BEEF-vdW single point with band energies (8 atoms, 147 k-points, bands at 93 k-points): 58 s on 16 vCPUs (Intel Xeon).", "Together these used 66 vCPU-minutes."]}}